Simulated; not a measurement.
{"series": "Knocking Hf, kicked with all its shared ligands, off amorphous HfO₂ with 6.7 OH per nm², along the normal, after a modification (OH replaced by Cl)", "what_changes": "the coverage, and with it the site", "about": "These values are gathered from the members' own records, and the series may have further members that aren't given here. A pair of members is compared in the methods that have both. The methods disagree on it if two put it in opposite orders, each by more than any stated margin, and it's otherwise too close to tell if one is within that margin. Signs are counted likewise. A percentage is null where the mean size is within the margin. Agreement between methods doesn't show that they're right.", "quantities": [{"quantity": "the least kick that takes it off, in eV", "methods_and_checks": ["Molecular dynamics in r²SCAN in VASP, on few k-points, with each threshold found to within 3%. Where surfaces are compared, each has one site, chosen for its few bonds to the host, and beside a foreign atom if any is. It needn't be the easiest site. A group's atoms all get the same velocity, and the threshold for a recoil of just one of them could be quite different. A sample was searched again in other functionals. Three thresholds in r²SCAN were checked against electron-beam damage. A threshold's largest part is the energy to free an atom, which was checked by 24 elements' cohesive energies, without zero-point or spin–orbit terms. In r²SCAN those are a mean of 0.36 eV (6%) off, and the differences between elements 0.51 eV (25%), of which 94% have the right sign. The three thresholds meet the marks that were set beforehand, and those differences miss theirs, of 20%. Neither check has a surface of this sort, so it's unchecked."], "members": [{"member": "4 in the cell, or 3.3 per nm²: HfCl₂ from atom 80, with 7 bonds to Hf and O", "note": "HfCl₂(OH)₂ leaves. Its own record lists doubts.", "r²SCAN": 18.7}, {"member": "6 in the cell, or 5.0 per nm²: HfCl₃ from atom 63, with 6 bonds to Hf and O", "r²SCAN": 17.2}, {"member": "8 in the cell, or 6.7 per nm²: HfCl₄ from atom 63, with 6 bonds to Hf and O", "note": "Its own record lists doubts.", "r²SCAN": 11.4}]}, {"quantity": "the frozen removal energy, in eV", "methods_and_checks": ["In VASP, on few k-points. The energy to take the kicked atoms far away with every atom frozen, theirs and the slab's, as single points on the r²SCAN structure. The slab and the free atoms are each neutral, and each the lowest that a few starting spins led to. The other methods start from r²SCAN's electronic states, and only rVV10 has long-range dispersion. Nothing relaxes, so it's more than a desorption energy. It can't be measured."], "members": [{"member": "4 in the cell, or 3.3 per nm²: HfCl₂ from atom 80, with 7 bonds to Hf and O", "note": "Its own record lists doubts.", "r²SCAN": 20.48, "r²SCAN+rVV10": 21.04, "PBEsol": 20.2, "RPBE": 17.59, "HSE06": 20.4}, {"member": "6 in the cell, or 5.0 per nm²: HfCl₃ from atom 63, with 6 bonds to Hf and O", "r²SCAN": 16.4, "r²SCAN+rVV10": 16.95, "PBEsol": 16.17, "RPBE": 13.79, "HSE06": 16.14}, {"member": "8 in the cell, or 6.7 per nm²: HfCl₄ from atom 63, with 6 bonds to Hf and O", "note": "Its own record lists doubts.", "r²SCAN": 13.09, "r²SCAN+rVV10": 13.75, "PBEsol": 12.55, "RPBE": 10.29, "HSE06": 12.84}], "agreement": {"margin": 0.1, "all methods": {"on_each_member's_sign": {"agree": 3, "disagree": 0}, "on_each_pair's_order": {"agree": 3, "disagree": 0}}, "r²SCAN+rVV10 against r²SCAN": {"on_each_member's_sign": {"agree": 3, "disagree": 0}, "on_each_pair's_order": {"agree": 3, "disagree": 0}, "mean_difference": 0.59, "mean_absolute_difference_as_percent_of_the_mean_size": 3.5, "mean_absolute_difference_in_changes_between_members_as_percent_of_their_mean_size": 1.5}, "PBEsol against r²SCAN": {"on_each_member's_sign": {"agree": 3, "disagree": 0}, "on_each_pair's_order": {"agree": 3, "disagree": 0}, "mean_difference": -0.35, "mean_absolute_difference_as_percent_of_the_mean_size": 2.1, "mean_absolute_difference_in_changes_between_members_as_percent_of_their_mean_size": 4.2}, "RPBE against r²SCAN": {"on_each_member's_sign": {"agree": 3, "disagree": 0}, "on_each_pair's_order": {"agree": 3, "disagree": 0}, "mean_difference": -2.77, "mean_absolute_difference_as_percent_of_the_mean_size": 16.6, "mean_absolute_difference_in_changes_between_members_as_percent_of_their_mean_size": 3.8}, "HSE06 against r²SCAN": {"on_each_member's_sign": {"agree": 3, "disagree": 0}, "on_each_pair's_order": {"agree": 3, "disagree": 0}, "mean_difference": -0.197, "mean_absolute_difference_as_percent_of_the_mean_size": 1.2, "mean_absolute_difference_in_changes_between_members_as_percent_of_their_mean_size": 2.4}}}]}